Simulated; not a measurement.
{"formula": "Ag2GaBS4", "space_group": "I-4", "property": "lattice thermal conductivity", "of": {"temperature_K": 300}, "method": {"name": "the phonons' Boltzmann equation with three-phonon, four-phonon and isotope scattering, and wave-like tunnelling between branches, on forces from r²SCAN", "program": "The DFT code, phono3py 4.13 and FourPhonon 1.3, with our own scripts for the force constants", "known_error": "In our test of r²SCAN near 300 K on 44 crystals that are bonded in three dimensions, it lay typically 13% above single crystals' measured values and 50% above polycrystals', and one in ten was off by a factor of 2."}, "notes": ["The crystal is taken as perfectly ordered, and any mixing of its elements on one kind of site, as in a solid solution, would usually lower the conductivity, and greatly if their masses differ widely.", "The conductivity is a mean over directions, for the perfect lattice as it is at 0 K, whether or not that survives to this temperature.", "The force constants were fitted to the forces in 178 randomly displaced supercells, with Born charges found by perturbation theory with r²SCAN.", "The strongest bonds set the cubic forces' share, which says little of a loosely held atom.", "The carriers' medians are weighted by the heat that each mode carries, and that of the free path needn't be the product of the other two. These medians follow whichever modes still carry the heat, so more scattering can raise them.", "Branches are counted from the lowest at each wavevector.", "The phonons' mesh has 1,210 wavevectors, and a listed mode's share of the heat is that of all its equivalent wavevectors together. The modes nearest Γ also stand for the longer waves that the mesh misses, so their shares, and those of the lowest frequencies, depend on the mesh. The four-phonon rates are sampled at random, so the lifetime and share of a mode that is scattered mostly that way can be far off.", "Tunnelling between branches is in the conductivity, and is left out of the shares of the heat and of the medians.", "The grains' walls are taken to scatter every phonon. The values by axis within one grain have the bulk crystal's tunnelling.", "An element's sites are numbered in the order in which the structure lists them.", "Wavevectors q are in the reciprocal axes of the conventional cell.", "The remaining notes are on the crystal's structure and ground state.", "r²SCAN puts Cu's and Ag's filled d levels too high, so such a compound's gap is typically 0.6 to 1.1 eV too narrow, and can close."], "caution": "Some of these results are doubtful; see the notes after them.", "structure": {"cell": {"a": 5.611, "c": 9.543}, "sites": [["Ag", "2a", 0, 0, 0], ["Ag", "2c", 0, 0.5, 0.25], ["Ga", "2b", 0, 0, 0.5], ["B", "2d", 0, 0.5, 0.75], ["S", "8g", 0.1853, 0.2802, 0.637]], "relaxed_in": "r²SCAN", "starting_structure": "a calculated one from the Alexandria database"}, "values": {"conductivity_W_per_m_K": 0.95, "conductivity_by_axis_W_per_m_K": {"a": 1.0, "b": 1.0, "c": 0.79}, "isotopically_pure_conductivity_W_per_m_K": 0.96, "conductivity_in_100_nm_grains_W_per_m_K": 0.83, "conductivity_by_axis_within_one_100_nm_grain_W_per_m_K": {"a": 0.9, "b": 0.9, "c": 0.68}, "frequency_below_which_heat_is_carried_in_100_nm_grains_cm-1": {"50%": 43, "90%": 175}, "percent_of_heat_by_the_lowest_three_branches_in_100_nm_grains": 60, "lattice_thermal_diffusivity_mm2_per_s": 0.5, "isochoric_heat_capacity_MJ_per_m3_K": 1.89, "heat_carriers": {"median_free_path_nm": 6.9, "median_speed_km_per_s": 1.5, "median_lifetime_ps": 5.2, "percent_of_heat_capacity_that_carries_half_the_heat": 1.7}, "frequency_below_which_heat_is_carried_cm-1": {"50%": 40, "90%": 139}, "percent_of_heat_by_frequency_cm-1": {"0 to 25": 14, "25 to 50": 54, "50 to 75": 15, "75 to 100": 1, "100 to 125": 3, "125 to 150": 4, "150 to 175": 1, "175 to 200": 2, "200 to 225": 1, "225 to 250": 2, "over 250": 4}, "percent_of_heat_by_branch": {"1": 20, "2": 25, "3": 20, "4": 6, "5": 9, "6": 3, "7 to 24": 17}, "modes_that_carry_the_most_heat": [{"branch": 3, "at": "q = (1/11, 0, 0)", "equivalent_wavevectors": 4, "frequency_cm-1": 26, "speed_km_per_s": 4.6, "lifetime_ps": 17, "percent_of_heat": 6.6}, {"branch": 3, "at": "q = (0, 0, 1/5)", "equivalent_wavevectors": 2, "frequency_cm-1": 30, "speed_km_per_s": 3.8, "lifetime_ps": 25, "percent_of_heat": 4.6}, {"branch": 2, "at": "q = (1/11, 0, 0)", "equivalent_wavevectors": 4, "frequency_cm-1": 14, "speed_km_per_s": 2.6, "lifetime_ps": 32, "percent_of_heat": 4.0}, {"branch": 1, "at": "q = (1/11, 0, 1/5)", "equivalent_wavevectors": 8, "frequency_cm-1": 16, "speed_km_per_s": 1.8, "lifetime_ps": 20, "percent_of_heat": 2.5}, {"branch": 2, "at": "q = (2/11, 0, 0)", "equivalent_wavevectors": 4, "frequency_cm-1": 28, "speed_km_per_s": 2.4, "lifetime_ps": 21, "percent_of_heat": 1.8}, {"branch": 5, "at": "q = (2/11, 0, 0)", "equivalent_wavevectors": 4, "frequency_cm-1": 49, "speed_km_per_s": 3.5, "lifetime_ps": 7.5, "percent_of_heat": 1.4}, {"branch": 5, "at": "q = (1/11, 1/11, 1/5)", "equivalent_wavevectors": 8, "frequency_cm-1": 51, "speed_km_per_s": 2.7, "lifetime_ps": 5.6, "percent_of_heat": 1.3}, {"branch": 5, "at": "q = (1/11, 0, 1/5)", "equivalent_wavevectors": 8, "frequency_cm-1": 45, "speed_km_per_s": 2.5, "lifetime_ps": 5.6, "percent_of_heat": 1.3}], "heat_capacity_weighted_anharmonic_linewidth_percent_of_frequency": 3.6, "cubic_forces_at_classical_thermal_displacements_percent_of_harmonic": 19, "four_phonon_percent_of_heat_carrying_phonons_scattering": 29, "tunnelling_percent_of_conductivity": 15}, "ground_state": {"method": "r²SCAN", "program": "dft", "energy_above_hull_meV_per_atom": 20, "magnetic_order": "none"}, "notes_on_the_results": {"notes": ["The conductivity would be 45% higher without four-phonon scattering, and 2% lower in the relaxation-time approximation.", "Our own correction for the longest sound waves, which phono3py's mesh samples poorly, gives 9% of the conductivity.", "Tunnelling isn't calculated again for the mean values without four-phonon scattering, with one isotope of each element and in grains, but is held at 0.14 W/(m K).", "By the fitted force constants, the lowest optical mode at Γ is 35 cm⁻¹, moving the atoms mostly perpendicular to c, with 81% of its kinetic energy on Ag (46% on Ag2 and 35% on Ag1) and 14% on S; and the lowest mode of the waves that double the cell, at q = (1/2, 0, 1/2), is 34 cm⁻¹, with 73% of its kinetic energy on Ag (43% on Ag2 and 30% on Ag1) and 18% on S. Under 40 cm⁻¹ the fit can be off by tens of cm⁻¹, and can hide a weak instability.", "A separate calculation of its harmonic spectrum, by frozen waves, found no imaginary mode at its own wavevectors."]}, "run_times": {"this_property": ["Drawing of randomly displaced supercells: 2 s on 4 vCPUs (AMD EPYC).", "r²SCAN single point, 154 runs: from 9 s (24 atoms, 12 k-points) to 31 s (40 atoms, 9 k-points) on 4 vCPUs (AMD EPYC), summing to 48 min.", "r²SCAN single point, 28 runs: from 7 s to 13 s (both of those: 40 atoms, 12 k-points) on 16 vCPUs (AMD EPYC), summing to 4.4 min.", "r²SCAN DFPT permittivity and Born charges with their ground state (8 atoms, 5×5×5 k-mesh, further k-points of its own for the field's response): 11 s on 16 vCPUs (AMD EPYC).", "phono3py and FourPhonon, phonon Boltzmann transport with three-phonon scattering and randomly sampled four-phonon processes, after a fit of force constants to given forces (8 atoms, 1,210 three-phonon q-points): 2.4 min on 16 vCPUs (Intel Xeon).", "Together these used 5.1 vCPU-hours."]}}